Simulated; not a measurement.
{"material": "amorphous Ge₂₆Te₇₄", "family": "selector and phase-change alloys", "design": {"base": "Te", "second": "Ge", "second_percent": 26, "third": null, "third_percent": 0, "fourth": null, "fourth_percent": 0}, "nominal_atomic_percent": {"Ge": 26.0, "Te": 74.0}, "method": "One cell of this glass, which learned potentials quenched from the melt and DFT then relaxed. One cell's values scatter about the glass's. The melts were cooled under a load, which was chosen to bring six trial glasses near their measured densities. So fast a quench leaves more disorder than a real glass has, and the composition may really crystallise or unmix. VASP then calculated the cells in r²SCAN+rVV10 at one k-point, without spin. A cell counts as relaxed if no force is over 0.15 eV/Å. A learned potential proposes how the ions follow a strain or a field, and directions in which it slides are pinned. That can leave one cell's modulus a fifth too high. The moduli are Voigt's averages, an upper bound. Neighbours are counted within 0.4 Å of the sum of their covalent radii but not across four-membered rings, and their means are over the atoms. The mean bond length averages each kind of bond's median. The formation energy is from the elements' crystals and molecules, whose runs had their own cutoff and k-meshes, with no correction. The electrons' responses are plain r²SCAN's. The spectrum is of independent electrons on a finer mesh, with the empty bands raised by HSE06's shift. Tauc's line is fitted where α is 100,000 to 400,000 per cm. The index is at 1550 nm, from that spectrum alone. The index leaves out the defects' absorption, below the Tauc gap or under 0.25 eV in r²SCAN. A nearly gapless cell's index can be a fifth from the others'.", "check_against_measurements": {"summary": "Against measurements on chalcogenide films and glasses, this method's mean error, and its root-mean-square error in a change, were: density 3% low and 4% (32 cases, and 1 with no value); Young's modulus 14% low and 20% (32 cases); index 7% high and 11% (18 cases); dielectric constant κ 4% high and 24% (8 cases, and 2 with no value); Tauc gap 22% low and 29% (27 cases). Over amorphous materials of all sorts, they were 1% high and 2% for 50 bond lengths, and 1% high and 13% for 53 coordination numbers. Between like materials the Tauc gap did no better than predicting no change. There were too few cases to judge dielectric constant κ. No formation energy or thermal conductivity was compared.", "properties": {"density": {"bar": "met", "least_change_taken_as_resolved": "10%"}, "Young's modulus": {"bar": "missed, with an error in a change of 20%, against a bar of 13% and 44% for predicting no change", "least_change_taken_as_resolved": "22%"}, "refractive index": {"bar": "missed, with an error in a change of 11%, against a bar of 3.5% and 22% for predicting no change", "least_change_taken_as_resolved": "13%"}, "mean bond length": {"bar": "missed, with an error in a change of 2.7% among films, against a bar of 2% and 22% for predicting no change", "least_change_taken_as_resolved": "4%"}, "mean coordination number": {"bar": "missed, with an error in a change of 13% (15% among films), against a bar of 10% and 69% for predicting no change", "least_change_taken_as_resolved": "17%"}}, "failed": {"Tauc gap, between like materials": "an error in a change of 29%, against a bar of 9% and 24% for predicting no change"}}, "atoms_in_the_cell": {"Ge": 26, "Te": 74}, "density_g_per_cm3": 5.351, "youngs_modulus_gpa": 17.298, "mean_coordination": 2.68, "mean_bond_length_angstrom": 2.724, "formation_energy_ev_per_atom": 0.082, "refractive_index": 4.467, "tauc_gap_ev": 0.664, "bulk_modulus_gpa": 14.039, "shear_modulus_gpa": 6.681, "electronic_dielectric_constant": 16.729, "hse06_gap_between_levels_at_gamma_ev": 0.629, "failures": [], "structure_from_the_learned_potential": {"cubic_cell_side_angstrom": 15.049, "positions_angstrom": {"Ge": [[7.754, 10.932, 14.939], [2.74, 3.188, 0.813], [6.963, 0.722, 13.077], [2.79, 9.857, 4.116], [4.616, 4.232, 12.5], [4.527, 14.82, 9.592], [7.618, 13.212, 5.793], [14.184, 11.566, 6.149], [0.581, 0.016, 9.275], [9.792, 6.006, 8.65], [6.45, 11.204, 3.413], [1.414, 7.463, 7.6], [7.404, 7.448, 0.65], [10.762, 10.359, 6.969], [6.288, 3.825, 2.814], [0.189, 5.688, 11.55], [4.802, 12.684, 13.052], [9.389, 4.325, 5.164], [10.15, 4.53, 2.462], [13.85, 4.709, 3.083], [3.834, 7.183, 10.226], [11.813, 7.793, 13.538], [2.051, 4.517, 5.023], [9.764, 13.498, 6.994], [1.236, 13.687, 12.961], [13.259, 14.537, 14.656]], "Te": [[0.658, 0.187, 0.282], [4.128, 0.849, 0.762], [14.858, 1.573, 5.596], [4.0, 11.531, 2.498], [0.945, 12.582, 10.075], [2.701, 1.127, 8.163], [8.34, 13.61, 11.942], [8.789, 1.504, 4.481], [7.865, 2.639, 11.298], [11.135, 4.582, 10.596], [13.309, 5.946, 9.546], [12.061, 1.124, 13.036], [0.81, 2.732, 3.306], [6.12, 11.64, 11.068], [6.292, 9.091, 13.827], [8.306, 4.089, 7.628], [4.909, 4.995, 0.871], [9.682, 11.754, 8.923], [5.466, 3.541, 10.149], [1.843, 10.586, 6.444], [9.051, 8.563, 5.99], [6.734, 3.866, 13.992], [2.627, 11.579, 13.847], [13.132, 9.416, 7.43], [13.274, 12.828, 10.738], [6.522, 10.835, 6.007], [2.465, 6.063, 2.84], [7.044, 0.297, 8.858], [4.111, 0.072, 12.204], [4.754, 8.186, 4.403], [13.904, 12.246, 13.41], [0.788, 8.543, 3.039], [10.168, 11.419, 13.848], [11.594, 13.842, 1.526], [0.355, 8.371, 11.915], [7.435, 5.823, 3.96], [13.447, 14.599, 7.838], [3.996, 0.364, 3.471], [7.831, 13.415, 3.211], [11.895, 8.938, 11.206], [2.37, 9.331, 10.254], [14.016, 3.923, 7.548], [10.162, 4.343, 14.819], [2.352, 3.196, 13.216], [7.908, 6.91, 10.521], [14.843, 6.008, 5.817], [13.586, 14.37, 3.376], [13.363, 5.709, 13.645], [2.33, 5.309, 9.165], [7.947, 2.063, 1.859], [9.14, 9.304, 11.705], [13.968, 10.637, 3.568], [9.374, 6.744, 13.745], [5.987, 0.082, 6.34], [0.352, 12.664, 2.043], [11.56, 6.839, 2.912], [4.161, 6.783, 12.749], [8.314, 9.665, 2.158], [6.326, 13.153, 0.166], [11.25, 12.246, 5.225], [11.798, 1.691, 4.718], [3.781, 6.628, 6.538], [4.601, 2.889, 4.548], [11.739, 9.651, 0.353], [12.409, 1.679, 9.431], [12.201, 2.714, 2.092], [5.93, 7.706, 8.708], [9.605, 0.26, 14.038], [4.082, 12.35, 8.865], [14.802, 1.755, 11.064], [0.245, 5.686, 0.984], [9.916, 1.007, 7.537], [11.082, 6.649, 5.689], [2.494, 13.338, 6.578]]}}, "structure_relaxed_by_dft": {"cubic_cell_side_angstrom": 15.207, "positions_angstrom": {"Ge": [[7.792, 10.993, 0.074], [2.926, 3.59, 0.881], [6.833, 0.418, 13.59], [2.827, 10.019, 4.239], [4.795, 4.215, 12.614], [4.691, 14.776, 9.936], [7.622, 13.544, 5.999], [14.327, 11.871, 6.15], [0.692, 15.098, 9.417], [9.906, 6.16, 8.916], [6.548, 11.486, 3.576], [1.302, 7.555, 7.508], [7.586, 7.559, 0.959], [10.98, 10.604, 7.02], [6.358, 4.178, 2.858], [0.24, 5.607, 11.436], [4.768, 12.572, 13.367], [9.385, 4.578, 5.175], [10.304, 4.558, 2.393], [14.07, 4.844, 2.846], [3.828, 7.125, 10.175], [11.846, 7.914, 13.625], [1.878, 4.486, 4.859], [9.85, 13.762, 7.09], [1.228, 13.608, 13.029], [13.37, 14.472, 14.596]], "Te": [[0.557, 0.033, 0.108], [4.031, 1.118, 0.992], [14.936, 1.487, 5.361], [4.102, 11.603, 2.537], [1.04, 12.552, 9.993], [2.908, 1.322, 9.083], [8.347, 13.71, 12.299], [8.789, 1.849, 4.662], [7.952, 2.33, 11.795], [11.208, 4.51, 10.703], [13.37, 5.783, 9.522], [12.282, 0.735, 12.731], [0.709, 2.799, 3.022], [6.176, 11.597, 11.417], [6.302, 9.106, 14.325], [8.447, 4.317, 7.639], [5.206, 5.44, 0.848], [9.857, 11.964, 8.993], [5.722, 3.474, 10.31], [1.822, 10.932, 6.518], [9.243, 8.808, 6.07], [6.934, 3.965, 14.111], [2.557, 11.48, 14.057], [13.354, 9.649, 7.432], [13.571, 12.388, 10.676], [6.614, 11.086, 6.163], [2.392, 6.213, 2.845], [7.172, 0.11, 9.242], [4.171, 15.021, 12.525], [4.853, 8.433, 4.601], [14.089, 12.133, 13.404], [0.769, 8.582, 3.429], [10.044, 11.566, 13.976], [11.687, 13.821, 1.298], [0.356, 8.239, 11.9], [7.449, 6.134, 4.15], [13.816, 14.772, 7.734], [4.116, 0.741, 3.75], [7.73, 13.827, 3.407], [11.692, 8.855, 11.174], [2.368, 9.273, 10.211], [14.122, 3.761, 7.608], [10.498, 4.427, 14.935], [2.628, 3.038, 13.431], [7.821, 6.776, 10.675], [14.861, 5.923, 5.871], [13.666, 14.491, 3.143], [13.568, 5.925, 13.634], [2.142, 5.397, 9.069], [8.257, 2.486, 2.033], [8.995, 9.206, 11.679], [14.07, 10.812, 3.67], [9.443, 6.774, 13.946], [6.039, 0.291, 6.701], [0.318, 12.743, 2.044], [11.33, 7.106, 2.717], [4.195, 6.745, 12.697], [8.503, 9.986, 2.419], [6.291, 13.173, 0.302], [11.371, 12.556, 5.293], [12.0, 1.806, 4.788], [3.713, 6.705, 6.494], [4.619, 3.318, 4.629], [11.829, 9.81, 0.237], [12.51, 1.541, 9.344], [12.288, 2.745, 2.112], [5.95, 7.466, 8.654], [9.668, 0.642, 13.965], [4.382, 12.378, 8.975], [14.896, 1.449, 11.272], [0.234, 5.961, 0.701], [10.08, 1.123, 7.622], [11.238, 6.883, 5.456], [3.13, 13.378, 6.553]]}}, "run_times": ["melt and quench on a learned NEP in LAMMPS, and an anneal on PET-MAD-S 1.6, 6 runs (100 atoms): 687 to 747 s each on 4 vCPUs (Intel Xeon).", "r²SCAN+rVV10 relaxation in VASP, 6 runs (100 atoms): 856 to 2,336 s each on 16 vCPUs (AMD EPYC).", "r²SCAN response to a field in VASP, with no result, 2 runs: 4,970 to 10,559 s each on 16 vCPUs (AMD EPYC, Intel Xeon).", "r²SCAN+rVV10 elastic constants in VASP, 6 runs (100 atoms): 956 to 3,250 s each on 16 vCPUs (AMD EPYC, Intel Xeon).", "HSE06 levels in VASP, 4 runs (100 atoms): 178 to 322 s each on 16 vCPUs (AMD EPYC, Intel Xeon).", "r²SCAN optical spectrum in VASP, 4 runs (100 atoms): 440 to 821 s each on 16 vCPUs (AMD EPYC, Intel Xeon).", "r²SCAN response to a field in VASP, 2 runs (100 atoms): 4,658 to 4,805 s each on 16 vCPUs (AMD EPYC).", "r²SCAN+rVV10 force constants in VASP, 2 runs (100 atoms): 601 to 838 s each on 16 vCPUs (AMD EPYC, Intel Xeon)."]}